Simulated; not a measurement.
{"formula": "Mn5Sb(PO4)6", "space_group": "P1", "property": "effective masses", "method": {"name": "r²SCAN+U without spin–orbit coupling or phonons, as the bare bands' conductivity masses, averaged over each edge's carriers at 300 K", "program": "The DFT code and BoltzTraP2 26.3.1"}, "notes": ["A carrier's mass is the harmonic mean over directions.", "The distance to the next band is the least at one k-point, among the states within 0.1 eV of the edge.", "A density-of-states mass is that of one band with both spins which would hold as many carriers.", "The moments are held in their order, which a real crystal may have lost at 300 K. Another order, even of nearly the same energy, can halve or double a heavy mass.", "These masses can depend strongly on the U, and with the same U two codes differed by a quarter in one of our tests. Real carriers in such a crystal may hop as small polarons, which are left out.", "Coordinates of k are in the reciprocal axes of the conventional cell.", "The remaining notes are on the crystal's structure and ground state.", "In our tests on oxides of divalent Mn or Ni, the gap in r²SCAN with a U was mostly too narrow, by up to 1.8 eV.", "r²SCAN+U can choose the wrong magnetic order, or give one to a crystal that really has none.", "With a U, an order of the d orbitals can distort a crystal far more than it really does."], "caution": "Some of these results are doubtful; see the notes after them.", "structure": {"cell": {"a": 8.451, "b": 8.54, "c": 8.564, "alpha": 60.62, "beta": 88.5, "gamma": 60.38}, "sites": [["Mn", "1a", 0, 0, 0], ["Mn", "1a", 0.0505, 0.3195, 0.3314], ["Mn", "1a", 0.1347, 0.5838, 0.7086], ["Mn", "1a", 0.5657, 0.2953, 0.8498], ["Mn", "1a", 0.6308, 0.5768, 0.2082], ["Sb", "1a", 0.499, 0.003, 0.4962], ["P", "1a", 0.3155, 0.4987, 0.3992], ["P", "1a", 0.3162, 0.788, 0.8123], ["P", "1a", 0.3262, 0.0703, 0.1062], ["P", "1a", 0.8162, 0.7965, 0.8942], ["P", "1a", 0.8228, 0.0884, 0.3041], ["P", "1a", 0.8249, 0.496, 0.6069], ["O", "1a", 0.1341, 0.9192, 0.8461], ["O", "1a", 0.1394, 0.0999, 0.0526], ["O", "1a", 0.1398, 0.695, 0.2453], ["O", "1a", 0.3067, 0.9651, 0.6156], ["O", "1a", 0.3082, 0.1055, 0.2757], ["O", "1a", 0.3085, 0.304, 0.4228], ["O", "1a", 0.3209, 0.6205, 0.7836], ["O", "1a", 0.3247, 0.4662, 0.5932], ["O", "1a", 0.3544, 0.2397, 0.9555], ["O", "1a", 0.4965, 0.669, 0.9569], ["O", "1a", 0.4994, 0.8477, 0.1767], ["O", "1a", 0.5036, 0.4666, 0.3665], ["O", "1a", 0.6286, 0.1188, 0.334], ["O", "1a", 0.6377, 0.9217, 0.7302], ["O", "1a", 0.6406, 0.7243, 0.534], ["O", "1a", 0.7849, 0.3381, 0.757], ["O", "1a", 0.8002, 0.9741, 0.9116], ["O", "1a", 0.8099, 0.1125, 0.1131], ["O", "1a", 0.8157, 0.6267, 0.0797], ["O", "1a", 0.8242, 0.2788, 0.2822], ["O", "1a", 0.8524, 0.4676, 0.4438], ["O", "1a", 0.9894, 0.8831, 0.461], ["O", "1a", 0.9967, 0.4779, 0.6831], ["O", "1a", 0.9986, 0.6741, 0.8584]], "relaxed_in": "r²SCAN+U (U = 1.7 eV on Mn)", "starting_structure": "a calculated one from the Materials Project"}, "values": {"electron_mass_mₑ": 3.3, "electron_masses_by_direction_mₑ": {"at 7° from [10−1]": 1.7, "at 8° from [101]": 3.3, "normal to the ac plane": 23}, "electron_density_of_states_mass_mₑ": 4.1, "effective_density_of_conduction_states_at_300_K_per_cm3": 2.1e+20, "conduction_bottom_at": "zone-boundary point k = (0.5, 0, −0.5)", "distance_to_the_next_conduction_band_of_its_spin_eV": 0.47, "distance_to_the_conduction_bottom_of_the_other_spin_eV": 0.03, "hole_mass_mₑ": 3.0, "hole_masses_by_direction_mₑ": {"at 11° from the normal to the ac plane": 2.5, "at 12° from [10−1]": 2.9, "at 11° from [101]": 3.9}, "hole_density_of_states_mass_mₑ": 2.0, "effective_density_of_valence_states_at_300_K_per_cm3": 7.1e+19, "valence_top_at": "zone-boundary point k = (0.5, 0, −0.5)", "distance_to_the_next_valence_band_of_its_spin_eV": 0.34, "distance_to_the_valence_top_of_the_other_spin_eV": 0.07}, "ground_state": {"method": "r²SCAN+U", "program": "dft", "energy_above_hull_meV_per_atom": 39, "magnetic_order": "ferrimagnetic"}, "notes_on_the_results": {"notes": ["The gap of these bands, 1.17 eV, is well under HSE06's, 2.63, but HSE06 can overstate the gaps of such compounds, so either may be the nearer.", "The remaining notes are on the crystal's structure and ground state.", "The crystal's relaxation began in space group R3 with 36 atoms in the primitive cell, and didn't keep that symmetry."], "on_the_method": {"known_error": "We have no test on magnets or on bands as narrow as its electrons' and holes', whose masses depend strongly on the functional and the U, and whose real carriers often hop as small polarons."}}, "run_times": {"this_property": ["r²SCAN+U single point with band energies, 6 runs (36 atoms, 144 k-points, spin-polarised): from 1.9 min (bands at 1 k-point) to 7.3 min (bands at 320 k-points) on 16 vCPUs (AMD EPYC), summing to 31 min.", "BoltzTraP2, band interpolation and Boltzmann transport (36 atoms, 7 bands, 574 irreducible k-points): 8 s on 4 vCPUs (AMD EPYC).", "Together these used 8.2 vCPU-hours."]}}